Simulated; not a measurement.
{"formula": "PuO(CO3)", "space_group": "P6_3/mmc", "property": "Bader charges", "method": {"name": "r²SCAN+U (U = 1 eV on Pu), with Bader's analysis of the density", "program": "our DFT code", "known_error": "In our tests on over 100 crystals, our DFT code's and VASP's mean charges of an element differed by 0.01 e in the median, and by about 0.3 e at most, in perchlorates, where our DFT code's match a calculation with all the electrons."}, "notes": ["Sites are numbered by element in the order of the structure's list, and are given only where an element's atoms differ by 0.05 e or more.", "A Bader charge is not an oxidation state: in a salt it's usually smaller, and in an alloy it also counts how the atoms share the space.", "Our own script averages the atoms' charges, and gives any maximum of the density on a bond between two like atoms of a non-metal or metalloid to those atoms.", "The values leave out spin–orbit coupling.", "The remaining notes are on the crystal's structure and ground state.", "With spin–orbit coupling a gap in r²SCAN+U is usually too narrow, so it needn't be nearer the real one than the gap without.", "r²SCAN+U can choose the wrong magnetic order, or give one to a crystal that really has none."], "caution": "The crystal's structure or ground state is in some doubt; see the notes after the results.", "structure": {"cell": {"a": 5.003, "c": 8.261}, "sites": [["Pu", "2b", 0, 0, 0.25], ["C", "2c", "1/3", "2/3", 0.25], ["O", "2a", 0, 0, 0], ["O", "6h", 0.4811, 0.9622, 0.25]], "relaxed_in": "r²SCAN+U (U = 1 eV on Pu)", "starting_structure": "a calculated one from the Alexandria database"}, "values": {"mean_charges_e": {"Pu": 2.54, "C": 2.36, "O": -1.23}, "charges_of_unlike_sites_e": {"O1": -1.1, "O2": -1.27}, "mean_basin_volumes_Å3": {"Pu": 16.3, "C": 3.3, "O": 16.4}}, "ground_state": {"method": "r²SCAN+U", "program": "our DFT code", "energy_above_hull_meV_per_atom": 36, "magnetic_order": "antiferromagnetic"}, "notes_on_the_results": {"notes": ["The basins leave out 5% of the cell, where the density is under 0.001 electrons per bohr³.", "The remaining notes are on the crystal's structure and ground state.", "The ground state's moments on plutonium are the spins alone, without the orbital moments that spin–orbit coupling brings. The real moments on plutonium, and their order, may be quite different, or they may vanish.", "An order of the f orbitals strains the crystal by up to 0.3%, which is averaged out in the structure that is given."]}, "run_times": {"this_property": ["Our DFT code, r²SCAN+U single point with Bader charges (24 atoms, 128 k-points, spin-polarised): 1.9 min on 16 vCPUs (Intel Xeon)."]}}